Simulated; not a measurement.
{"formula": "Rb2OsI2Br4", "space_group": "Fmmm", "property": "Mössbauer parameters", "of": {"nucleus": "189Os"}, "method": {"name": "r²SCAN+rVV10", "program": "dft", "known_error": "These runs use the DFT code's usual PAW data, as the ground state did."}, "notes": ["The parameters are for atoms at rest. Velocities are for the γ ray of 36.2 keV. The coupling is eQVzz, for the ground level's tabulated quadrupole moment Q of +860 mb (Stone, IAEA, INDC(NDS)-0833, 2021).", "The hyperfine field rests on the calculated magnetic order, leaves out its orbital and dipolar parts, which can be as large, and isn't given as a value. It has hardly been tested at this nucleus, and may be several times off.", "The isomer shift is against a source of ¹⁸⁹Ir, from the density at the nucleus by a straight line that is fitted to the measured shifts of 5 sites. So few sites, none of them in an alloy, make the known error itself unsure, and three of them are complex ions, which we calculated in salts of our own choice. We haven't compared this nucleus's calculated couplings with measured ones.", "Spin–orbit coupling is left out, which can move the gradients at and beside Os and I. In our tests it moved some heavy elements' by next to nothing, and Bi's in Bi₂Se₃ by over half.", "The gradients are those of the magnetic state, whose order, uneven filling of the orbitals or slight distortion can give a site a gradient or an asymmetry that the structure's symmetry forbids.", "The gradient at Os depends on how its open d shell is filled, which spin–orbit coupling, left out here, can change. In our tests on four salts of Fe with nearly degenerate d orbitals, the splittings were mostly 1.6 to 3 times too large.", "The remaining notes are on the crystal's structure and ground state.", "Without a U, the gap in r²SCAN+rVV10 of a compound with moments on an open d shell can be several times too narrow.", "The magnetic orders were compared without spin–orbit coupling, which is strong on Os, and can change which is lowest.", "r²SCAN+rVV10 can choose the wrong magnetic order, or give one to a crystal that really has none."], "caution": "The crystal's structure or ground state is in some doubt; see the notes after the results.", "structure": {"cell": {"a": 10.156, "b": 10.909, "c": 10.98}, "sites": [["Rb", "8f", 0.25, 0.25, 0.25], ["Os", "4a", 0, 0, 0], ["I", "8h", 0, 0.2476, 0], ["Br", "8g", 0.2426, 0, 0], ["Br", "8i", 0, 0, 0.2296]], "relaxed_in": "r²SCAN+rVV10", "starting_structure": "a calculated one from the Alexandria database"}, "values": {"sites": {"Os": {"isomer_shift_mm_per_s": 1.0, "quadrupole_coupling_mm_per_s": 23.17, "Vzz_1e21_V_per_m2": 32.5, "asymmetry": 0.09, "Vzz_axis": "along a (towards a neighbouring Br)", "contact_hyperfine_field_T": null}}}, "ground_state": {"method": "r²SCAN+rVV10", "program": "dft", "energy_above_hull_meV_per_atom": 30, "magnetic_order": "antiferromagnetic"}, "notes_on_the_results": {"notes": ["At Os the calculation gives a contact hyperfine field of size 40.2 T.", "By Löwdin's projections in the DFT code, Os's d orbitals hold 6.58 electrons, and dxy + dx²−y² − (dxz + dyz)/2 − dz² is +0.67, with z along the axis of Vzz. These counts move charge from anions to cations, so they compare only between sites with like neighbours, and to about 0.03 electron. A positive imbalance makes Vzz more positive, but uneven p orbitals, which aren't counted, often outweigh it.", "The remaining notes are on the crystal's structure and ground state.", "The crystal's relaxation began in space group I4/mmm with 9 atoms in the primitive cell, and didn't keep that symmetry.", "Against the structure on which the magnetic orders were first compared, the lowest one's relaxation strains the crystal by up to 4.6% and shifts atoms by up to 0.09 Å.", "By the formula's charges, its Os has four 5d electrons, and in an octahedron spin–orbit coupling usually leaves such an ion with no moment (J = 0). So the real crystal may well have no moments on Os, and no order of them. In our tests K₂OsBr₆ and Ba₂YIrO₆ kept their moments even with the coupling, though both are really non-magnetic (Warzanowski et al., doi:10.1103/PhysRevB.108.125120, 2023; and Hammerath et al., arXiv:1707.06027, 2017)."]}, "run_times": {"this_property": ["r²SCAN+rVV10 single point with electric field gradients (18 atoms, 64 k-points, spin-polarised): 4.2 min on 4 vCPUs (Intel Xeon).", "r²SCAN+rVV10 single point (18 atoms, 64 k-points, spin-polarised): 55 s on 16 vCPUs (Intel Xeon).", "Together these used 31 vCPU-minutes."]}}